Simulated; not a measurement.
{"formula": "CsAgPuCl6", "space_group": "P-31c", "property": "magnetic ground state among collinear orders", "method": {"name": "r²SCAN+rVV10", "program": "dft", "known_error": "On compounds of Ce, Yb and the actinides in our tests, it told rightly whether a magnet has a net moment or is an antiferromagnet in 29 of 41, and gave moments to 30 of 43 that have no magnetic order."}, "notes": ["The moments are spins alone, and a site's is that within a sphere whose radius is about 0.4 of its atom's shortest bond.", "The values with spin–orbit coupling rest on a further run, with no atom moved and the spins started along c. All the others leave it out. A small change in an actinide's spin doesn't show that the coupling matters little.", "A partly filled 5f shell has several states in r²SCAN, and a calculation can end in one that is up to 0.1 eV per atom above the lowest, with another gap and another ranking of the magnetic orders.", "The moments on plutonium are the spins alone, without the orbital moment, which opposes the spin and is usually as large or larger. The real moments on plutonium, and their order, may be quite different, or they may vanish.", "r²SCAN puts the filled 5f levels of plutonium too high and the empty ones too low, so the real gap may be much wider than r²SCAN's, as it was by 1.5 to 2 eV in our tests of three dioxides."], "caution": "Some of these results are doubtful; see the notes after them.", "structure": {"cell": {"a": 6.767, "c": 15.85}, "sites": [["Cs", "2b", 0, 0, 0], ["Ag", "2c", "1/3", "2/3", 0.25], ["Pu", "2d", "2/3", "1/3", 0.25], ["Cl", "12i", 0.0133, 0.3614, 0.6536]], "relaxed_in": "r²SCAN+rVV10", "starting_structure": "a calculated one from the Alexandria database"}, "values": {"magnetic_order": "ferromagnetic", "kind_of_order_is_decided_in_this_method": false, "net_moment_μB_per_formula_unit": 4.0, "magnetisation_T": 0.15, "site_moments_μB": {"Pu": 3.88}, "with_spin_orbit": {"sizes_of_spin_moments_μB": {"Pu": 3.68}, "net_spin_moment_μB_per_formula_unit": 3.84}, "without_it_on_the_same_k_points": {"sizes_of_spin_moments_μB": {"Pu": 3.88}, "net_spin_moment_μB_per_formula_unit": 4.0}, "list_of_orders_from_another_structure_or_filling": [{"order": "spins opposed in 2/3 of the Pu–Pu pairs at 6.76 Å and half at 8.84 Å", "energy_meV_per_magnetic_atom": -199}, {"order": "spins opposed in 2/3 of the Pu–Pu pairs at 6.76 Å and 1/3 at 8.84 Å", "energy_meV_per_magnetic_atom": -198}, {"order": "spins opposed in 2/3 of the Pu–Pu pairs at 6.76 Å and 2/3 at 8.84 Å", "energy_meV_per_magnetic_atom": -198}, {"order": "spins opposed in none of the Pu–Pu pairs at 6.76 Å and all at 8.84 Å", "energy_meV_per_magnetic_atom": -0.1}, {"order": "parallel spins", "energy_meV_per_magnetic_atom": 0}]}, "ground_state": {"method": "r²SCAN+rVV10", "program": "dft", "energy_above_hull_meV_per_atom": 56}, "notes_on_the_results": {"notes": ["By their coarse meshes of k-points, the list's energies can be several meV off.", "The magnetic order is undecided, since the lowest states are too close to rank with confidence. One of them has opposed spins and no net moment, and the values are for another.", "This is the lowest state found from six collinear starts. The list's distances and energies, per Pu, are from rougher runs with fewer k-points, on the structure to which parallel spins first relaxed. With the two compared states relaxed and with the full k-points, the best other state (spins opposed in none of the pairs at 6.76 Å and all at 8.84 Å) lies within 0.1 meV per Pu of it. The list leaves out further states, from 0.0 up.", "Parallel spins gain 221 meV per Pu by a distortion that changes the crystal's symmetry, to which an opposed order led, and the comparison allows for that. Much of that gain may come from another filling of the f orbitals, and not from the atoms' moves.", "A distortion to a lower symmetry strains the crystal by up to 1.5% and shifts atoms by up to 0.05 Å, which is averaged out in the structure that is given.", "The list is from before parallel spins gained 221 meV per Pu, so its differences hold much of that gain, and aren't couplings of the spins."]}}